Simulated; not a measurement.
{"material": "amorphous Zr₀.₉Mg₀.₁O₁.₉ on monolayer MoS₂", "family": "amorphous insulators on monolayer channels", "design": {"channel": "MoS2", "host": "Zr", "guest": "Mg", "share": 0.1, "nitrogen": 0}, "what": "one cell of amorphous Zr₀.₉Mg₀.₁O₁.₉", "formula": "Mg4Zr32O68", "method": "Quenched from the melt with the learned potential PET-MAD, which also gave the vibrations, and relaxed with its cell in r²SCAN (our DFT code). The gap with vibrations is from one snapshot, so its difference from the gap at rest is noisy. A gap is at Γ. It passes over one filled level for every 20 anions, and up to as many empty ones that are spread over fewer than ten atoms. The optical permittivity is from r²SCAN in VASP.", "check_against_measurements": {"summary": "This method failed its check, against 20 barriers for holes by photoemission on MoS₂ and WS₂ of one or more layers. A change of insulator was 1.31 eV off (root mean square), where 0.5 was allowed and predicting no change gives 1.28. The values were 1.0 eV off, and the worst, one each of TiO₂ and ZnO, 2.5 eV. Three changes of channel on silica were 0.95 eV off, against 0.57. Six conduction edges by internal photoemission were from 0.4 eV too low to 1.4 eV too high. These figures are from before hydrogen was tethered to the anions in the melt. The channel's gap, which the barrier for electrons subtracts, is unchecked, as are the density, the permittivity and the bonds.", "properties": {}}, "caveats": ["By our own rule, a cell is partly crystallised if its cations' strongest Bragg peak is over half a perfect crystal's. Glassy ones have 0.15 to 0.4 of it, and some lie between.", "The hybrid's gaps of these glasses can miss those of real films by about 2 eV either way. Silica's is 9.9 eV against a measured 8.9 (Afanas'ev and Stesmans, 2000)."], "quench_ps": 13.8, "partly_crystallised": false, "density_g_cm3": 5.195, "optical_permittivity_zz": 4.466, "gap_ev": {"r2scan": 4.264, "hse06": 5.354, "dielectric_dependent_pbe0": 5.871, "dielectric_dependent_pbe0_with_vibrations": 5.621}, "cations": {"Mg": {"anions_around": 5.5, "median_bond_angstrom": 2.07}, "Zr": {"anions_around": 6.5, "median_bond_angstrom": 2.129}}, "largest_force_left_ev_angstrom": 0.037, "structure_from_learned_potential": {"lattice_angstrom": [[10.987, 0.0, 0.0], [0.0, 10.987, 0.0], [0.0, 0.0, 10.987]], "sites_fractional": [["O", 0.9481, 0.9815, 0.0678], ["Zr", 0.8297, 0.1682, 0.4543], ["Zr", 0.5233, 0.5907, 0.0132], ["O", 0.0181, 0.7986, 0.5114], ["Zr", 0.0821, 0.626, 0.7392], ["O", 0.5624, 0.1657, 0.05], ["O", 0.5915, 0.9334, 0.9576], ["Zr", 0.0814, 0.3369, 0.3931], ["O", 0.9713, 0.3427, 0.2459], ["O", 0.1525, 0.1362, 0.6213], ["Zr", 0.4197, 0.6613, 0.2863], ["O", 0.4251, 0.7549, 0.9512], ["O", 0.2127, 0.3253, 0.8263], ["O", 0.4849, 0.7036, 0.6981], ["Zr", 0.4141, 0.353, 0.8451], ["Zr", 0.2494, 0.9338, 0.9176], ["O", 0.6297, 0.1196, 0.3982], ["O", 0.3747, 0.8375, 0.2536], ["Zr", 0.084, 0.2941, 0.6931], ["O", 0.5077, 0.4882, 0.1945], ["O", 0.7497, 0.3488, 0.4502], ["Zr", 0.0019, 0.8091, 0.1295], ["O", 0.8218, 0.1148, 0.2677], ["O", 0.6007, 0.6421, 0.3594], ["O", 0.583, 0.4181, 0.9569], ["O", 0.4323, 0.9287, 0.5554], ["O", 0.6598, 0.8553, 0.4498], ["O", 0.7108, 0.1649, 0.5995], ["O", 0.0303, 0.1521, 0.3793], ["O", 0.9444, 0.2442, 0.8014], ["Zr", 0.5684, 0.0982, 0.8812], ["Zr", 0.3264, 0.7798, 0.6364], ["Zr", 0.3861, 0.2163, 0.3913], ["O", 0.7022, 0.7905, 0.678], ["O", 0.4876, 0.3735, 0.4364], ["O", 0.4379, 0.1218, 0.2507], ["O", 0.9178, 0.9477, 0.7751], ["Zr", 0.3245, 0.0647, 0.654], ["O", 0.9019, 0.0054, 0.5249], ["Zr", 0.874, 0.8427, 0.6374], ["O", 0.6015, 0.9906, 0.7305], ["O", 0.9537, 0.2933, 0.5389], ["O", 0.0018, 0.5043, 0.4405], ["O", 0.9083, 0.6876, 0.044], ["O", 0.3324, 0.6097, 0.1227], ["Zr", 0.64, 0.1177, 0.214], ["Mg", 0.5204, 0.3288, 0.102], ["O", 0.1355, 0.0736, 0.8938], ["Zr", 0.9562, 0.4959, 0.1284], ["Zr", 0.0902, 0.9904, 0.4721], ["Zr", 0.5701, 0.8158, 0.8212], ["O", 0.3704, 0.9216, 0.776], ["Zr", 0.2826, 0.9982, 0.2329], ["Zr", 0.9376, 0.0799, 0.8963], ["O", 0.1639, 0.8121, 0.0351], ["Zr", 0.9919, 0.1254, 0.1895], ["O", 0.762, 0.3988, 0.7101], ["O", 0.6587, 0.3081, 0.2159], ["Zr", 0.853, 0.4687, 0.5638], ["Zr", 0.607, 0.6865, 0.5491], ["O", 0.1002, 0.5707, 0.9043], ["O", 0.4176, 0.6793, 0.4863], ["O", 0.3513, 0.9839, 0.0543], ["O", 0.7592, 0.1456, 0.9105], ["Zr", 0.2528, 0.6498, 0.9645], ["Zr", 0.6586, 0.4561, 0.3177], ["O", 0.6556, 0.6701, 0.9061], ["O", 0.1024, 0.9359, 0.2841], ["Mg", 0.4898, 0.8705, 0.0918], ["O", 0.8122, 0.5463, 0.2586], ["O", 0.2502, 0.3092, 0.3124], ["Zr", 0.9616, 0.6735, 0.3854], ["Zr", 0.1737, 0.263, 0.0038], ["O", 0.2676, 0.0682, 0.4137], ["Mg", 0.2856, 0.4429, 0.1875], ["Zr", 0.5991, 0.3247, 0.6016], ["Zr", 0.7622, 0.3278, 0.8741], ["O", 0.9854, 0.2196, 0.034], ["O", 0.6443, 0.5106, 0.5576], ["O", 0.5867, 0.2709, 0.7883], ["O", 0.2248, 0.6185, 0.6123], ["Zr", 0.3339, 0.4948, 0.5242], ["O", 0.0512, 0.6416, 0.2237], ["O", 0.1298, 0.4223, 0.0901], ["Zr", 0.5942, 0.0105, 0.5463], ["O", 0.8482, 0.4587, 0.9753], ["O", 0.2954, 0.5372, 0.3481], ["O", 0.2141, 0.7578, 0.8034], ["O", 0.2042, 0.915, 0.5979], ["Mg", 0.8287, 0.6311, 0.8999], ["O", 0.3891, 0.1536, 0.8175], ["O", 0.0034, 0.4695, 0.6838], ["O", 0.177, 0.1332, 0.1464], ["O", 0.6302, 0.9355, 0.2007], ["O", 0.2028, 0.3691, 0.5454], ["O", 0.4573, 0.1668, 0.5671], ["O", 0.3783, 0.5305, 0.8946], ["Zr", 0.6935, 0.788, 0.2762], ["O", 0.4337, 0.4104, 0.6688], ["O", 0.9188, 0.6998, 0.7529], ["O", 0.8747, 0.8061, 0.2768], ["O", 0.8203, 0.654, 0.5086], ["O", 0.3488, 0.3232, 0.0388], ["O", 0.5688, 0.7154, 0.1494]]}, "structure_after_r2scan": {"lattice_angstrom": [[10.581, 0.181, 0.191], [0.181, 11.064, -0.147], [0.191, -0.147, 11.215]], "sites_fractional": [["O", 0.9512, 0.9981, 0.064], ["Zr", 0.8416, 0.1685, 0.4546], ["Zr", 0.5074, 0.6109, 0.9855], ["O", 0.0379, 0.7956, 0.4986], ["Zr", 0.076, 0.6221, 0.7589], ["O", 0.5665, 0.1651, 0.0605], ["O", 0.603, 0.9372, 0.9461], ["Zr", 0.094, 0.3303, 0.3951], ["O", 0.9769, 0.3289, 0.239], ["O", 0.1633, 0.1421, 0.6328], ["Zr", 0.4183, 0.6571, 0.2843], ["O", 0.4227, 0.7724, 0.9426], ["O", 0.2055, 0.3279, 0.833], ["O", 0.4952, 0.7079, 0.6847], ["Zr", 0.4052, 0.3663, 0.8467], ["Zr", 0.2545, 0.8878, 0.9228], ["O", 0.603, 0.1163, 0.3989], ["O", 0.3825, 0.8328, 0.2457], ["Zr", 0.0884, 0.3011, 0.6937], ["O", 0.4939, 0.4706, 0.2231], ["O", 0.754, 0.3402, 0.4505], ["Zr", 0.9853, 0.8298, 0.1421], ["O", 0.8276, 0.1085, 0.2766], ["O", 0.6041, 0.6429, 0.3447], ["O", 0.5671, 0.4322, 0.9522], ["O", 0.4379, 0.9262, 0.5588], ["O", 0.6551, 0.8513, 0.4252], ["O", 0.7116, 0.1601, 0.5931], ["O", 0.0385, 0.1518, 0.3761], ["O", 0.94, 0.2486, 0.7971], ["Zr", 0.5742, 0.1075, 0.8909], ["Zr", 0.3192, 0.7731, 0.6371], ["Zr", 0.4037, 0.1968, 0.4023], ["O", 0.6997, 0.8357, 0.6466], ["O", 0.4899, 0.3653, 0.4461], ["O", 0.4388, 0.1105, 0.246], ["O", 0.9197, 0.9578, 0.7699], ["Zr", 0.33, 0.0588, 0.6731], ["O", 0.9122, 0.0052, 0.5243], ["Zr", 0.8906, 0.8464, 0.6325], ["O", 0.5741, 0.0119, 0.732], ["O", 0.9608, 0.2943, 0.5403], ["O", 0.0037, 0.4962, 0.4276], ["O", 0.8356, 0.749, 0.0796], ["O", 0.3423, 0.608, 0.1244], ["Zr", 0.6411, 0.1103, 0.2171], ["Mg", 0.5351, 0.3371, 0.0998], ["O", 0.1537, 0.0459, 0.885], ["Zr", 0.9454, 0.4757, 0.1349], ["Zr", 0.1012, 0.9846, 0.4646], ["Zr", 0.5666, 0.8321, 0.8045], ["O", 0.3707, 0.908, 0.7749], ["Zr", 0.291, 0.9938, 0.2307], ["Zr", 0.9471, 0.0843, 0.8926], ["O", 0.1491, 0.7906, 0.0422], ["Zr", 0.9959, 0.1443, 0.1826], ["O", 0.7515, 0.405, 0.7006], ["O", 0.6688, 0.3022, 0.2196], ["Zr", 0.8524, 0.4718, 0.5579], ["Zr", 0.6137, 0.6998, 0.5283], ["O", 0.028, 0.5909, 0.9303], ["O", 0.4137, 0.677, 0.4825], ["O", 0.3461, 0.982, 0.0498], ["O", 0.7645, 0.1597, 0.9162], ["Zr", 0.193, 0.6007, 0.0239], ["Zr", 0.6502, 0.448, 0.3281], ["O", 0.6528, 0.6785, 0.8828], ["O", 0.1059, 0.9308, 0.2794], ["Mg", 0.5026, 0.8714, 0.0817], ["O", 0.8146, 0.5421, 0.2621], ["O", 0.2688, 0.3016, 0.3199], ["Zr", 0.976, 0.6704, 0.3805], ["Zr", 0.2221, 0.1996, 0.9857], ["O", 0.2734, 0.06, 0.4108], ["Mg", 0.3022, 0.4276, 0.199], ["Zr", 0.5993, 0.3239, 0.605], ["Zr", 0.7659, 0.3364, 0.8636], ["O", 0.0226, 0.2206, 0.0166], ["O", 0.6488, 0.5167, 0.5329], ["O", 0.5864, 0.2726, 0.7921], ["O", 0.2222, 0.6101, 0.6222], ["Zr", 0.3351, 0.4937, 0.5195], ["O", 0.0396, 0.6445, 0.1995], ["O", 0.1402, 0.4513, 0.1053], ["Zr", 0.6049, 0.9994, 0.5467], ["O", 0.8318, 0.4569, 0.9883], ["O", 0.2804, 0.5422, 0.3524], ["O", 0.1971, 0.7556, 0.7992], ["O", 0.2054, 0.9188, 0.6005], ["Mg", 0.8321, 0.6529, 0.9255], ["O", 0.3795, 0.1617, 0.8479], ["O", 0.9971, 0.4756, 0.6832], ["O", 0.1851, 0.1343, 0.1545], ["O", 0.6416, 0.9291, 0.1864], ["O", 0.205, 0.3672, 0.5444], ["O", 0.4501, 0.1686, 0.582], ["O", 0.3359, 0.5387, 0.9019], ["Zr", 0.7052, 0.7719, 0.2441], ["O", 0.4338, 0.4195, 0.6743], ["O", 0.9148, 0.7122, 0.7529], ["O", 0.8819, 0.8102, 0.3004], ["O", 0.8327, 0.6609, 0.5135], ["O", 0.3543, 0.3194, 0.0388], ["O", 0.5692, 0.7004, 0.1315]]}, "run_times": ["r²SCAN and HSE06 on the channel in our DFT code, 2 runs (3 to 12 atoms): 8 to 30 s each on 16 vCPUs (AMD EPYC, Intel Xeon).", "melt, quench and vibrations of the glass with PET-MAD, 6 runs (104 atoms): 2,527 to 2,628 s each on 4 vCPUs (AMD EPYC).", "r²SCAN relaxation of the glass in our DFT code, 6 runs (104 atoms): 164 to 568 s each on 16 vCPUs (AMD EPYC).", "levels of the glass in our DFT code, once with HSE06 and twice with dielectric-dependent PBE0, 6 runs (104 atoms): 197 to 679 s each on 16 vCPUs (AMD EPYC, Intel Xeon).", "melt and quench of the film with PET-MAD, 16 runs (125 atoms): 1,475 to 3,517 s each on 4 vCPUs (AMD EPYC).", "relaxation of the sheet on the film with PET-MAD and D3, 16 runs (161 atoms): 392 to 826 s each on 4 vCPUs (AMD EPYC).", "r²SCAN+rVV10 relaxation of the stack in our DFT code, 16 runs (161 atoms): 52 to 155 s each on 16 vCPUs (AMD EPYC, Intel Xeon)."]}